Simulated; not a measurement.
{"formula": "BaPrNpO6", "space_group": "P-31c", "property": "effective masses", "method": {"name": "r²SCAN without spin–orbit coupling or phonons, as the bare bands' conductivity masses, averaged over each edge's carriers at 300 K", "program": "Our DFT code and BoltzTraP2 26.3.1"}, "notes": ["A carrier's mass is the harmonic mean over directions.", "The distance to the next band is the least at one k-point, among the states within 0.1 eV of the edge.", "A density-of-states mass gives the effective density of states at 300 K, and can lie under the conductivity mass where a band isn't parabolic.", "Real 4f levels, which are left out, can lie within the gap, and then take the place of a band edge.", "Values are capped at 50 mₑ. A heavier mass is only rough, and the interpolation's noise can make it far too light.", "In reality an actinide's 5f bands are much changed by spin–orbit coupling and by correlation, which are left out, so the figures for any edge that is made of them are only a rough guide.", "The remaining notes are on the crystal's structure and ground state.", "Pr is calculated as trivalent, with its 4f electrons held in the core, so their moment and levels are left out. Its PAW file is pslibrary's, regenerated with an added f projector that was set by agreement with VASP.", "With spin–orbit coupling a gap in r²SCAN is usually too narrow, so it needn't be nearer the real one than the gap without.", "The ground state's values with spin–orbit coupling are our DFT code's without it, plus the changes that VASP finds in r²SCAN, since our DFT code can't add it with our PAW files that hold 4f electrons in the core."], "caution": "Some of these results are doubtful; see the notes after them.", "values": {"electron_mass_mₑ": "over 50", "electron_masses_by_direction_mₑ": {"in the ab plane": "over 50", "along c": "over 50"}, "electron_density_of_states_mass_mₑ": 43, "effective_density_of_conduction_states_at_300_K_per_cm3": 7e+21, "conduction_bottom_at": "Γ", "distance_to_the_next_conduction_band_eV": 0.0, "hole_mass_mₑ": 4.2, "hole_masses_by_direction_mₑ": {"in the ab plane": 7.8, "along c": 2.2}, "hole_density_of_states_mass_mₑ": 7.4, "effective_density_of_valence_states_at_300_K_per_cm3": 5e+20, "valence_top_at": "M", "distance_to_the_next_valence_band_eV": 0.08}, "structure": {"cell": {"a": 6.068, "c": 10.366}, "sites": [["Ba", "2b", 0, 0, 0], ["Pr", "2c", "1/3", "2/3", 0.25], ["Np", "2d", "2/3", "1/3", 0.25], ["O", "12i", 0.0452, 0.3962, 0.645]], "relaxed_in": "r²SCAN", "starting_structure": "a calculated one from the Alexandria database"}, "ground_state": {"method": "r²SCAN", "program": "our DFT code", "energy_above_hull_meV_per_atom": 106, "magnetic_order_without_4f_moments": "none"}, "notes_on_the_results": {"notes": ["Electrons, whose edge lies at Γ: 1300 mₑ in the ab plane and 570 along c, with a harmonic mean of 920. Their density-of-states mass, with all bands and valleys, is 42.6 mₑ. At the edge's own wavevector, the next band lies 0.03 eV higher. Among the states within 0.1 eV of the edge, that vertical distance falls to zero.", "The gap of these bands, 1.50 eV, is well under HSE06's with spin–orbit coupling, 2.83, so their edges may be other states than the real ones, or have other shapes.", "A check of the slopes at some points suggests that the interpolation makes the electrons about 7% too light.", "The remaining notes are on the crystal's structure and ground state.", "Pr's filled 4f level can really lie above the anions' bands, and narrow the gap greatly. Pr is really tetravalent in oxides such as PrO₂, but is held trivalent here. By this crystal's formula, its anions need more than three electrons from each Pr, so it may really hold Pr⁴⁺, with another gap, a smaller volume and a lower energy.", "The ground state's band edges weren't searched for again with spin–orbit coupling, so its gap with that may be too wide."], "on_the_method": {"known_error": "We have no test on bands as narrow as its electrons' and holes', whose masses depend strongly on the functional, and whose real carriers often hop as small polarons."}}, "run_times": {"this_property": ["Our DFT code, r²SCAN single point with band energies (18 atoms, 48 k-points, bands at 28 k-points): 27 s on 4 vCPUs (Intel Xeon).", "Our DFT code, r²SCAN single point with band energies, 4 runs (18 atoms, 48 k-points): from 21 s (bands at 172 k-points) to 43 s (bands at 320 k-points) on 16 vCPUs (Intel Xeon), summing to 2.1 min.", "BoltzTraP2, band interpolation and Boltzmann transport (18 atoms, 10 bands, 300 irreducible k-points): 8 s on 4 vCPUs (AMD EPYC).", "Together these used 36 vCPU-minutes."]}}